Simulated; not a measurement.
{"formula": "YMg6Zn2", "space_group": "P4/mmm", "property": "relaxed structure and formation energy", "method": {"name": "r²SCAN", "program": "dft", "known_error": "On alloys and other crystals with few anions or none in our tests, it missed measured formation enthalpies by 0.05 eV per atom and volumes by 1.5% on average. Its competing phases and elements may have used any of our builds. Put on one zero, their energies agreed within 0.13 meV per atom in nine of ten, but about one magnetic run in fifty ended in another state."}, "notes": ["A learned potential took the relaxation's first steps, and DFT finished it. No distortion of lower symmetry was looked for, except any that an order of spins or orbitals brings, so the crystal may be unstable against one.", "The hull is built from a list of measured and predicted phases of these elements, in the same method. Most of those were relaxed by a learned potential and then loosely by DFT, which in a few left the potential's cell as it was.", "In our tests the cohesive energies of 22 transition metals missed by 0.4 eV per atom on average, and a compound carries its elements' errors in proportion.", "The states at the Fermi level are averaged over about 0.1 eV.", "A label such as Mg1 counts that element's sites, in the structure's order.", "The formation energy is relative to hcp Y (ferromagnetic in r²SCAN, unlike the real metal; the moments lower that metal by about 40 meV per Y atom), hcp Mg and hcp Zn.", "Our list of phases has no other structure of this formula, so none was compared."], "caution": "Some of these results are doubtful; see the notes after them.", "values": {"formation_energy_eV_per_atom": -0.124, "energy_above_hull_meV_per_atom": 36, "cohesive_energy_eV_per_atom": 2.05, "band_gap_eV": 0.0, "states_at_fermi_level_per_eV_per_atom": 0.52, "unenhanced_sommerfeld_coefficient_mJ_per_K2_per_mol_of_atoms": 1.22, "density_g_per_cm3": 3.12, "volume_Å3_per_atom": 21.6, "magnetic_order": "none", "dimensions_of_bonding": 3, "is_polar": false, "nearest_neighbours_Å": {"Zn–Zn": 2.36, "Mg–Zn": 2.73, "Mg–Mg": 3.06, "Y–Zn": 3.28}, "neighbours": {"Y": "8 Zn at 3.28 Å and 8 Mg at 3.57 Å", "Mg1": "12 Mg (4 at 3.06 and 8 at 3.19 Å) [cuboctahedron]", "Mg2": "12 Mg (4 at 3.06 and 8 at 3.19 Å) [cuboctahedron]", "Mg3": "2 Zn at 2.73 Å (105° apart), 8 Mg (4 at 3.06 and 4 at 3.19 Å) and 2 Y at 3.57 Å [cuboctahedron]", "Zn": "1 Zn at 2.36 Å, 4 Mg at 2.73 Å and 4 Y at 3.28 Å"}, "lowest_mixture_of_other_formulas": [{"formula": "Mg", "share_of_atoms": 0.556}, {"formula": "YMgZn2", "space_group": "Fm-3m", "share_of_atoms": 0.444, "formation_energy_eV_per_atom": -0.361, "structure_is_from": "the Materials Project"}], "energy_above_that_mixture_meV_per_atom": 36}, "structure": {"cell": {"a": 4.332, "c": 10.362}, "sites": [["Y", "1a", 0, 0, 0], ["Mg", "1b", 0, 0, 0.5], ["Mg", "1d", 0.5, 0.5, 0.5], ["Mg", "4i", 0, 0.5, 0.274], ["Zn", "2h", 0.5, 0.5, 0.1141]], "relaxed_in": "r²SCAN", "before_relaxation": {"source": "a calculated one from the Alexandria database", "space_group": "P4/mmm", "cell": {"a": 4.306, "c": 10.651}, "sites": [["Y", "1a", 0, 0, 0], ["Mg", "1b", 0, 0, 0.5], ["Mg", "1d", 0.5, 0.5, 0.5], ["Mg", "4i", 0, 0.5, 0.2749], ["Zn", "2h", 0.5, 0.5, 0.1134]]}}, "notes_on_the_results": {"notes": ["In a separate calculation of its elastic constants at 0 K, a strain lowered the structure's energy, so it came out mechanically unstable. These values are for it undistorted.", "No lower state came from starting with parallel spins."]}, "run_times": {"relaxation_and_ground_state": ["The learned potential PET-MAD, first guess at the structure, which DFT may not use (9 atoms): 12 s on 4 vCPUs (Intel Xeon).", "r²SCAN single point, 5 runs (9 atoms): from 6 s (192 k-points, light settings) to 15 s (192 k-points, spin-polarised, light settings) on 4 vCPUs (AMD EPYC), summing to 56 s.", "r²SCAN relaxation (9 atoms, 196 k-points, 6 steps): 23 s on 4 vCPUs (AMD EPYC).", "r²SCAN relaxation (9 atoms, 432 k-points, 6 steps): 13 s on 16 vCPUs (AMD EPYC).", "r²SCAN single point with band energies (9 atoms, 256 k-points, bands at 115 k-points): 6 s on 16 vCPUs (AMD EPYC).", "Together these used 11 vCPU-minutes."]}}